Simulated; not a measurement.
{"formula": "BaGa2Ge2O8", "space_group": "P2_1/c", "property": "the electronic and static permittivities, Born charges and optical vibrations at Γ", "method": {"name": "the dielectric response, starting from the crystal as relaxed in PBE", "program": "our DFT code", "run_in": "PBE", "as_run": ["Our DFT code calculated the response to a field and the vibrations at Γ by perturbation theory in PBE, for the relaxed crystal."], "by_quantity": ["birefringence: PBE, of the electrons alone, at long wavelengths; in size", "refractive index: PBE, of the electrons alone, at long wavelengths"], "in_general": "Perturbation theory gives the electronic permittivity and, except in most magnets, the Born charges. Where it can't take the ground state's functional, another stands in. Harmonic vibrations give the ions' part. Against measurements, r²SCAN's electronic permittivity was typically 5% off (HSE06's 2%), at worst 31% high or 66% low, and the top frequency 3%. Across 120 crystals, r²SCAN's static permittivity was typically 4% off below 20, and 21% above. Our DFT code gives the electrons' response and force constants. A repeat uses VASP. Our own scripts take slopes where runs give only forces or Berry phases, impose symmetry and sum rules, find the modes, and apply Gonze and Lee's formulas."}, "notes": ["Our DFT code calculated the response to a field and the vibrations at Γ by perturbation theory in PBE, for the relaxed crystal."], "values": {"electronic_permittivity": 3.07, "static_permittivity": 8.1, "refractive_index": 1.753, "birefringence": 0.027, "lowest_optical_vibration_at_Γ_in_cm⁻¹": 50, "highest_vibration_at_Γ_without_the_longitudinal_shift_in_cm⁻¹": 832, "highest_vibration_at_Γ_with_the_longitudinal_shift_in_cm⁻¹": 849}, "structure": {"cell": {"a": 8.869, "b": 10.076, "c": 9.519, "beta": 90.37}, "sites": [["Ba", "4e", 0.2499, 0.0855, 0.1073], ["Ga", "4e", 0.0706, 0.6914, 0.0627], ["Ga", "4e", 0.4329, 0.0811, 0.7261], ["Ge", "4e", 0.0626, 0.0847, 0.7335], ["Ge", "4e", 0.439, 0.6961, 0.0662], ["O", "4e", 0.0095, 0.0751, 0.3045], ["O", "4e", 0.0591, 0.6339, 0.6272], ["O", "4e", 0.0632, 0.1948, 0.5896], ["O", "4e", 0.2449, 0.087, 0.8131], ["O", "4e", 0.2608, 0.6423, 0.0084], ["O", "4e", 0.4299, 0.1947, 0.5744], ["O", "4e", 0.4404, 0.6365, 0.6263], ["O", "4e", 0.4892, 0.0875, 0.3012]], "relaxed_in": "PBE", "starting_structure": "a measured one from the Crystallography Open Database"}, "notes_on_the_results": {"notes": ["Electronic permittivity ε∞, with the ions held: 3.11 along b, and from 3.02 to 3.08 in the plane of a and c, with a mean of 3.07. Well below the gap and above the vibrations, the mean gives a refractive index of 1.753, and the birefringence is 0.027.", "Born charges in e, as means over directions, with their range over an element's sites: Ba +2.77, Ga +2.75 to +2.82, Ge +3.09 to +3.16, O −1.88 to −1.71.", "Static permittivity, with the ions free and the cell held: 7.83 along b, and from 8.15 to 8.23 in the plane of a and c, with a mean of 8.07. Of the 5.00 that the ions add to the mean, 0.52 comes from the vibration at 93 cm⁻¹ (kinetic energy 58% Ba, 15% Ge, 15% Ga and 12% O) and 0.45 from that at 74 cm⁻¹ (75% Ba and 13% O). The lowest vibration that adds 0.1 or more is at 50 cm⁻¹ (39% O, 27% Ge and 27% Ga), and adds 0.26. The polar vibrations' mean frequency, weighted by what each adds and taken over inverse squares, is 115 cm⁻¹.", "Optical vibrations at Γ, without the longitudinal shift, run from 50 to 832 cm⁻¹, and number 153. The lowest one's kinetic energy is 39% O, 27% Ge and 27% Ga, and the highest one's 90% O. With the field that a long polar wave brings, the highest frequency in any direction is 849 cm⁻¹."]}, "run_times": {"this_calculation": ["Our DFT code, PBE DFPT Γ-point phonons, permittivity and Born charges with their ground state (52 atoms, 16 k-points, 64-point k-mesh for the field's response in a reduced basis): 2.4 h on 16 vCPUs (Intel Xeon)."]}}